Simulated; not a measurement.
{"step": "C2H4* + O* → CH2CH* + OH*", "face": "Ru(0001)", "about": "Part of a network of reactions for the thermal atomic layer deposition of Ru on itself. The slab was cut from the crystal at rev-vdW-DF2's lattice (a = 2.711, c = 4.276 Å), and is 6.4 Å thick, with its lowest 50% of atoms held. In rev-vdW-DF2's tests of this slab with Cl, CO and an adatom, a finer k-mesh than the energies' moved an energy of adsorption by up to 0.01 eV (0.5%), a wider cell (where the site was the same) by 0.01 eV (0.6%), and more held layers by 0.07 eV (3.3%), where the percentages are of those energies' mean size.", "method": "Plane-wave PAW DFT in our DFT code. rev-vdW-DF2 made the structures and vibrations, from starts that learned potentials proposed, and r²SCAN+rVV10, optB88-vdW and RPBE are single points on those structures. optB88-vdW is close kin to rev-vdW-DF2, so their agreement shows little, and RPBE has no dispersion, so it binds large fragments too weakly. A star marks what is adsorbed. Each fragment is alone in its cell on a clean face, where a film that grows is crowded and rough. Energies are electronic, with no zero-point energy unless they say so. The slab is Ru64, with its lowest 32 atoms held, in a cell of 1.02 nm² by 22.5 Å, with a dipole correction. Its k-mesh is 2×2 shifted for structures and 3×3 shifted for energies, which are extrapolated from a Gaussian smearing of 0.2 eV. Each energy had a search for lower electronic states. rev-vdW-DF2's also tested for a magnet, and the other methods have spin only where it found one. Wavenumbers are with the slab held still, so by the reduced mass the stretch of a bond to one of its atoms is too low, by up to about half where that atom is much the lighter. Reactants and products are each at their lowest found, and apart, from runs that aren't among those timed here. Atoms count as bonded within 1.22 times the sum of their covalent radii plus 0.1 Å, and hollows of different stacking aren't told apart.", "search": "The learned potential PET-MAD began 18 scans and 40 guesses with the bonds half made, and refined the lowest, which it also tried at 24 other places. Another learned potential climbed from 32 copies of the lowest tops. DFT tried 3 of the lowest paths, and a lower one may exist. Moves between sites and conformers are taken to be faster than the step. One calculator jumped between all these structures, which is the likely cause of any warning on its trajectory's energy.", "known_errors": ["Against 15 barriers of small molecules on Ru, Rh, Ir and NiAl, derived from measurements (three are those of functionals that match molecular beams, one of them RPBE), the mean absolute error was 0.41 eV (46% of the mean size) in rev-vdW-DF2, 0.50 (55%) in r²SCAN+rVV10, 0.35 (39%) in optB88-vdW and 0.16 (18%) in RPBE. On average rev-vdW-DF2 put the 7 from the gas 0.56 eV (77%) too low, the 5 splittings on the surface 0.29 eV (31%) too low and the 3 recombinations 0.28 eV (22%) too high. In rev-vdW-DF2, 29 differences between them of over 0.2 eV (0.87 on average) were 58% off, and 86% had the right sign. So rev-vdW-DF2 missed our pass mark (0.2 eV and 25%, with differences under 50% off and 85% right in sign). RPBE met it. Trends between faces are barely tested. No measured case had a halogen, a precursor or a large ligand, or was on Mo or a silicide.", "A random 162 steps were searched again on PET-MAD alone, about three times as hard and from another seed. In rev-vdW-DF2 its top was over 0.1 eV lower (about 14% of a typical barrier) in 24, and that much higher in 11. Only 10 of the lower ones were converged saddles that lead to the products, and those were at most 0.5 eV lower.", "As a test of the program alone, VASP made r²SCAN+rVV10 single points on the same structures for 1099 steps of smaller fragments without spin. Its barriers differed from our DFT code's by a mean 0.004 eV (0.6% of their mean size), and by at most 0.03."], "outcome": "The top is a saddle that was converged on DFT's forces, with a negative curvature along its mode. DFT relaxations from its two sides gave the structures before and after it. Those could stop at 0.05 eV/Å, so either may be a shelf and no true minimum.", "top_above_the_reactants_eV": {"rev-vdW-DF2": 1.44, "r²SCAN+rVV10": 1.53, "optB88-vdW": 1.48, "RPBE": 1.43, "range": "0.10 eV, 7% of their mean size (0.09 eV without RPBE)"}, "reaction_energy_eV": {"rev-vdW-DF2": 0.42, "r²SCAN+rVV10": 0.46, "optB88-vdW": 0.43, "RPBE": 0.38, "range": "0.08 eV, 19% of their mean size (0.04 eV without RPBE)", "signs": "agree"}, "rates": {"about": "By transition-state theory, at kT/h over the highest in free energy of the top and the two sides, with no tunnelling, diffusion or count of equivalent paths. Where two fragments meet, a constant is per site, and is to be multiplied by both coverages. The adsorbate's atoms vibrate harmonically on a rigid slab, with imaginary modes and those under 50 cm⁻¹ raised to that, which understates the entropy of what is loosely bound.", "°C": [200, 300, 400], "forward": {"rev-vdW-DF2_zero_point_change_to_the_top_eV": -0.15, "rev-vdW-DF2_prefactor_over_the_top_at_300_°C_per_s": "1.2e+13", "log10_rate_constant_per_s": {"rev-vdW-DF2": [-0.7, 1.8, 3.5], "r²SCAN+rVV10": [-1.8, 0.9, 2.8], "optB88-vdW": [-1.2, 1.4, 3.2], "RPBE": [-0.6, 1.9, 3.6], "range": [1.2, 1.0, 0.8], "range_without_RPBE": [1.1, 0.9, 0.7]}}, "backward": {"rev-vdW-DF2_zero_point_change_to_the_top_eV": -0.12, "rev-vdW-DF2_prefactor_over_the_top_at_300_°C_per_s": "4.7e+12", "log10_rate_constant_per_s": {"rev-vdW-DF2": [3.1, 4.8, 6.0], "r²SCAN+rVV10": [2.5, 4.2, 5.5], "optB88-vdW": [2.7, 4.4, 5.7], "RPBE": [2.8, 4.5, 5.8], "range": [0.6, 0.6, 0.5], "range_without_RPBE": [0.6, 0.6, 0.5]}}}, "in_rev-vdW-DF2": {"apart": {"C2H4*": "C to 2 Ru (×2); H to 1 Ru (×2)", "O*": "O to 3 Ru", "CH2CH*": "C to 3 Ru; H to 1 Ru; C to 1 Ru", "OH*": "O to 3 Ru"}, "along_the_path": {"before": {"eV_against_the_top_on_the_structures_mesh": -1.27, "parting_C1–H3_Å": 1.1, "forming_H3–O7_Å": 2.55, "bonded": "C to 2 Ru; C to 1 Ru; O to 3 Ru"}, "top": {"eV_against_the_top_on_the_structures_mesh": 0.0, "parting_C1–H3_Å": 1.51, "forming_H3–O7_Å": 1.28, "bonded": "C to 3 Ru; H to 1 Ru (×2); C to 1 Ru; O to 3 Ru"}, "after": {"eV_against_the_top_on_the_structures_mesh": -0.85, "parting_C1–H3_Å": 3.04, "forming_H3–O7_Å": 0.97, "bonded": "C to 3 Ru; H to 1 Ru; C to 1 Ru; O to 3 Ru"}}, "at_the_top": {"bonds_to_the_slab_Å": {"C1–Ru(s)": [2.15, 2.2, 2.27], "H2–Ru(s)": [1.96], "H3–Ru(s)": [1.89], "C4–Ru(s)": [2.19], "O7–Ru(s)": [2.06, 2.12, 2.17]}, "own_bonds_Å": {"C1–H2": 1.17, "C1–C4": 1.44, "C4–H5": 1.09, "C4–H6": 1.09}, "bader_charge_e": -1.03, "bader_charges_e": {"C1": -0.47, "H2": 0.02, "H3": 0.37, "C4": -0.12, "H5": 0.04, "H6": 0.05, "O7": -0.92}, "work_function_eV": {"clean": 5.3, "with_it": 4.89}, "d_band_centre_of_the_bonded_atoms_when_clean_eV": -1.46, "largest_move_of_a_slab_atom_Å": 0.1, "wavenumbers_cm-1": "1571i 128 227 284 295 336 382 417 451 643 722 869 956 1007 1160 1208 1404 1426 2297 3001 3080", "structure_Å": "C1 0.00 0.00 1.58; H2 -0.97 -0.57 1.90; H3 -0.63 1.36 1.81; C4 1.19 -0.48 2.23; H5 1.92 0.26 2.59; H6 1.14 -1.40 2.82; O7 -1.46 2.25 1.42; Ru(s) -1.38 -0.91 0.02; Ru(s) 1.36 -0.85 0.08; Ru(s) 0.04 1.51 0.05; Ru(s) -2.79 1.48 0.05; Ru(s) -1.36 3.88 0.07"}}, "run_times": ["a search for a fragment's poses with the learned potential PET-MAD (70 atoms): 76 s on 16 vCPUs (AMD EPYC).", "a search for a step's saddles with the learned potential PET-MAD (71 atoms): 870 s on 16 vCPUs (AMD EPYC).", "rev-vdW-DF2 search for a saddle and its ends in our DFT code, with the learned potential PET-MAD choosing the steps, 2 runs (71 atoms): 448 to 457 s each on 16 vCPUs (AMD EPYC).", "rev-vdW-DF2 relaxation of a slab in our DFT code (64 atoms): 29 s on 16 vCPUs (AMD EPYC).", "rev-vdW-DF2 single point on a slab in our DFT code, with a search for lower electronic states, 3 runs (64 to 71 atoms): 16 to 310 s each on 16 vCPUs (AMD EPYC).", "r²SCAN+rVV10 single point on a slab in our DFT code, with a search for lower electronic states, 2 runs (64 to 71 atoms): 126 to 130 s each on 16 vCPUs (AMD EPYC).", "optB88-vdW single point on a slab in our DFT code, with a search for lower electronic states, 2 runs (64 to 71 atoms): 32 to 46 s each on 16 vCPUs (AMD EPYC).", "RPBE single point on a slab in our DFT code, with a search for lower electronic states, 2 runs (64 to 71 atoms): 24 to 32 s each on 16 vCPUs (AMD EPYC).", "searches for saddles and their ends with a learned potential, and not DFT (71 atoms): 11 s on one shared H100.", "rev-vdW-DF2 force constants of an adsorbate by finite differences in our DFT code, 2 runs (71 atoms): 198 to 263 s each on 16 vCPUs (AMD EPYC)."]}